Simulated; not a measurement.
{"formula": "Zn2SnO4", "space_group": "P4_122", "property": "orbital make-up of the electronic states", "method": {"name": "r²SCAN, with Löwdin's projections of the states", "program": "our DFT code", "known_error": "In our tests on 61 crystals, our DFT code and VASP agreed within 0.05 eV on a centre and 1 point on a share nine times in ten, but another choice of orbitals often changes a share by 10 to 60% of itself, and typically moves a centre by 0.1 eV, or by 0.3 for an early metal's d and 0.7 for a metal's p."}, "notes": ["Our DFT code projects the states on free atoms' orbitals, made orthogonal by Löwdin's method, and our own script averages over energy, so counts and shares are approximate.", "A shell's centre is the mean energy of the middle 80% of its filled states, over all its element's atoms, and its marks are the means around their 10% and 90% points. Its count includes its share of the bonds, so a formally empty shell has one too.", "What a shell has below the lowest energy that is counted, as in the 2s bands of N, O and F, is left out, so its count can be short.", "In our tests against measurement (in arXiv:1505.05245 and arXiv:2007.11150), r²SCAN put the d states of Zn and Cd 1.6 to 3.2 eV too high.", "Energies are from the valence-band top, and states are counted down to −12 eV, or −17 for Zn 3d and Sn 5s. A shell may have gaps between its marks, so its centre is a mean and needn't be a level. Weight in a distant band can pull a mark far out, and the centre too.", "The shares of the highest filled and the lowest empty state are means over any states that are degenerate with them. Those within 0.3 eV can differ, since a flatter band nearby can outweigh that state.", "These states are calculated without spin–orbit coupling, which would split Sn 5p.", "The remaining notes are on the crystal's structure and ground state.", "The gap of an oxide of Zn, Cd, In or tetravalent Sn in r²SCAN is often half the real one."], "caution": "Some of these results are doubtful; see the notes after them.", "structure": {"cell": {"a": 6.133, "c": 8.616}, "sites": [["Zn", "4a", 0, 0.2248, 0], ["Zn", "4c", 0.2539, 0.2539, 0.375], ["Sn", "4b", 0.5, 0.2339, 0], ["O", "8d", 0.0103, 0.2553, 0.756], ["O", "8d", 0.2574, 0.4775, 0.9901]], "relaxed_in": "r²SCAN", "starting_structure": "a calculated one from the Alexandria database"}, "values": {"filled_shells": {"Zn 3d": {"electrons_per_atom": 9.9, "centre_eV": -4.19, "lower_mark_eV": -5.3, "upper_mark_eV": -2.1}, "Sn 5s": {"electrons_per_atom": 0.6, "centre_eV": -6.5, "lower_mark_eV": -7.1, "upper_mark_eV": -3.8}, "Sn 5p": {"electrons_per_atom": 0.9, "centre_eV": -4.11, "lower_mark_eV": -5.8, "upper_mark_eV": -1.9}, "O 2p": {"electrons_per_atom": 5.2, "centre_eV": -2.69, "lower_mark_eV": -5.7, "upper_mark_eV": -0.5}}, "shares_within_0.3_eV_of_the_valence_band_top_percent": {"O 2p": 79, "Zn 3d": 19, "Sn 5p": 1, "the rest": 2}, "shares_within_0.3_eV_of_the_conduction_band_bottom_percent": {"Sn 5s": 19, "O 2p": 9, "the rest": 71}, "shares_of_the_highest_filled_state_percent": {"O 2p": 78, "Zn 3d": 20, "the rest": 1}, "shares_of_the_lowest_empty_state_percent": {"Sn 5s": 20, "O 2p": 4, "the rest": 76}}, "ground_state": {"method": "r²SCAN", "program": "our DFT code", "energy_above_hull_meV_per_atom": 8, "magnetic_order": "none"}, "notes_on_the_results": {"notes": ["The rest of the states lies in shells that aren't named, such as most elements' outer s, or in no orbital, as between the atoms. At the conduction-band bottom it is so large that the named shells are a poor description. Most metals' empty p shells aren't projected on, so their neighbours' counts and shares take in part of that weight."]}, "run_times": {"this_property": ["Our DFT code, r²SCAN single point with density of states (28 atoms, 48 k-points, 567-point k-mesh for the density of states): 54 s on 16 vCPUs (Intel Xeon)."]}}